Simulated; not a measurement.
{"formula": "PdAgZn6", "space_group": "P-6m2", "property": "orbital make-up of the electronic states", "method": {"name": "r²SCAN, with Löwdin's projections of the states", "program": "our DFT code", "known_error": "In our tests on 61 crystals, our DFT code and VASP agreed within 0.05 eV on a centre and 1 point on a share nine times in ten, but another choice of orbitals often changes a share by 10 to 60% of itself, and typically moves a centre by 0.1 eV, or by 0.3 for an early metal's d and 0.7 for a metal's p."}, "notes": ["Our DFT code projects the states on free atoms' orbitals, made orthogonal by Löwdin's method, and our own script averages over energy, so counts and shares are approximate.", "A shell's centre is the mean energy of the middle 80% of its filled states, over all its element's atoms, and its marks are the means around their 10% and 90% points. Its count includes its share of the bonds, so a formally empty shell has one too.", "In our tests against measurement (in arXiv:1505.05245 and arXiv:2007.11150), r²SCAN put the d states of Zn and Cd 1.6 to 3.2 eV too high.", "Energies are from the Fermi level, and states are counted down to −12 eV, or −17 for Zn 3d. A shell may have gaps between its marks, so its centre is a mean and needn't be a level. Weight in a distant band can pull a mark far out, and the centre too.", "Densities of states are of both spins, and are converged to about 5%, except beside narrow peaks and in dips. Those at the Fermi level are averaged over about 0.1 eV, so beside a steep edge they take in its tail."], "caution": "Some of these results are doubtful; see the notes after them.", "values": {"filled_shells": {"Pd 4d": {"electrons_per_atom": 9.6, "centre_eV": -3.44, "lower_mark_eV": -5.3, "upper_mark_eV": -2.0}, "Ag 4d": {"electrons_per_atom": 9.8, "centre_eV": -5.74, "lower_mark_eV": -7.4, "upper_mark_eV": -4.5}, "Zn 3d": {"electrons_per_atom": 10.0, "centre_eV": -7.83, "lower_mark_eV": -8.4, "upper_mark_eV": -7.1}}, "states_at_the_fermi_level_per_eV_per_atom": 0.26, "mean_states_per_eV_per_atom_in_ranges_from_the_fermi_level": {"−1.5 to 0 eV": 0.28, "−0.3 to 0 eV": 0.29, "0 to 0.3 eV": 0.25, "0 to 1.5 eV": 0.22}, "shares_at_the_fermi_level_percent": {"Pd 4d": 8, "Ag 4d": 2, "Zn 3d": 2, "the rest": 88}, "states_at_the_fermi_level_per_eV_per_atom_of_its_element": {"Pd 4d": 0.18, "Ag 4d": 0.041, "Zn 3d": 0.006}}, "structure": {"cell": {"a": 5.476, "c": 4.406}, "sites": [["Pd", "1a", 0, 0, 0], ["Ag", "1d", "1/3", "2/3", 0.5], ["Zn", "3j", 0.5026, 0.4974, 0], ["Zn", "3k", 0.8344, 0.1656, 0.5]], "relaxed_in": "r²SCAN", "starting_structure": "a calculated one from the Alexandria database"}, "ground_state": {"method": "r²SCAN", "program": "our DFT code", "energy_above_hull_meV_per_atom": 31, "magnetic_order": "none"}, "notes_on_the_results": {"notes": ["Within 1.5 eV of the Fermi level the density of states, per eV and atom and averaged over about 0.1 eV, is highest (0.32) at the lower end of that range. Within 1.5 eV of the Fermi level it is lowest (0.14) at the upper end of that range.", "The rest of the states lies in shells that aren't named, such as most elements' outer s, or in no orbital, as between the atoms. At the Fermi level it is so large that the named shells are a poor description. Most metals' empty p shells aren't projected on, so their neighbours' counts and shares take in part of that weight.", "The remaining notes are on the crystal's structure and ground state.", "The crystal's relaxation began in space group Amm2 with 8 atoms in the primitive cell, and ended within 0.03 Å of the higher symmetry of space group P-6m2."]}, "run_times": {"this_property": ["Our DFT code, r²SCAN single point with density of states (8 atoms, 8×8×8 k-mesh, 2,940-point k-mesh for the density of states): 35 s on 16 vCPUs (AMD EPYC)."]}}